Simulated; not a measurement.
{"formula": "CeCuInS3", "space_group": "Cmcm", "property": "refractive index and optical absorption", "method": {"name": "r²SCAN by independent particles, moved to HSE06's gap, without excitons, local fields, phonons or spin–orbit coupling", "program": "dft", "known_error": "In our tests on 54 crystals with direct gaps over 1.2 eV, it missed the refractive index measured below the gap by 3% on average, while Abbe numbers were about a quarter too high, and absorption near the edge was often only half the measured."}, "notes": ["The onsets share the error of HSE06's gap. In our three tests on gaps that end in an empty f level, HSE06 without spin–orbit coupling lay 0 to 1.1 eV above the measured optical gap.", "The remaining notes are on the crystal's structure and ground state.", "r²SCAN leaves the 4f electron of trivalent Ce at the Fermi level, which can make an insulator a metal. A partly filled 4f shell has several states in r²SCAN, and a calculation can end in one that is up to 0.1 eV per atom above the lowest.", "r²SCAN puts Cu's and Ag's filled d levels too high, so such a compound's gap is typically 0.6 to 1.1 eV too narrow, and can close."], "caution": "Some of these results are doubtful; see the notes after them.", "values": {"refractive_index_at_long_wavelengths": 3.01, "electronic_permittivity": 9.06, "refractive_index_at_589_nm": 3.65, "refractive_index_at_589_nm_by_polarisation": {"along a": 3.59, "along b": 3.13, "along c": 4.17}, "birefringence_at_long_wavelengths": 0.314, "birefringence_at_589_nm": 1.041, "abbe_number": null, "onset_of_direct_absorption_at_1_per_μm_eV": 1.4, "onset_above_band_gap_eV": 0.37, "onset_of_direct_absorption_at_10_per_μm_eV": 1.86, "direct_absorption_at_589_nm_per_μm": 17, "efficiency_of_an_ideal_solar_cell_0.5_μm_thick_by_direct_absorption_percent": 22.2}, "structure": {"cell": {"a": 3.985, "b": 13.763, "c": 10.438}, "sites": [["Ce", "4a", 0, 0, 0], ["Cu", "4c", 0, 0.4674, 0.25], ["In", "4c", 0, 0.7468, 0.25], ["S", "4c", 0, 0.063, 0.25], ["S", "8f", 0, 0.3742, 0.0681]], "relaxed_in": "r²SCAN", "starting_structure": "a calculated one from the Alexandria database"}, "ground_state": {"method": "r²SCAN", "program": "dft", "energy_above_hull_meV_per_atom": 126, "magnetic_order": "none"}, "notes_on_the_results": {"notes": ["Every transition is moved up by 0.71 eV, which makes the least direct gap 1.15 eV, as in HSE06. The band gap in HSE06 is 1.02 eV, and without phonons nothing is absorbed between the two.", "The transition across r²SCAN's least direct gap, at Γ, is forbidden or nearly so: its Kane energy 2|p|²/m is under 0.01 eV. No transition at that point up to 3.0 eV higher has a mean Kane energy of 1 eV.", "Some polarisation reaches 1 per μm at 1.37 eV, and at 1.57 eV all of them do, a spread of 0.20 eV. By axis, it is first reached at 1.43 eV along a, 1.37 eV along b and 1.38 eV along c.", "Up to 8 eV, the mean ε₂, smoothed by 0.1 eV, has peaks of 9.5 at 2.3 eV and 13 at 4.7 eV.", "Light of 589 nm lies above the direct gap, so the index there is the real part of a complex one, which we haven't tested and which can change fast with the wavelength. The mean index doesn't rise from 656 nm to 486, where it is 3.67 and 2.78, so it has no Abbe number.", "Sunlight (AM1.5G) offers 47.1 mA/cm² above the band gap of 1.02 eV, of which a film 500 nm thick on a mirror, with no reflection at its front, absorbs 33.4 by direct transitions. With only the radiative loss of a perfect absorber with that gap, a film's efficiency would be 22.2%. That is as uncertain as the absorption near the edge.", "The shift exceeds the gap that it corrects, so the strength of the absorption near the edge is uncertain. r²SCAN misplaces the f levels of Ce, so the transitions from or to them are unreliable.", "Spin–orbit coupling, which is left out, narrows the band gap by 0.08 eV, and may move the onsets by as much.", "The remaining notes are on the crystal's structure and ground state.", "Its Ce comes out tetravalent, with no moment, which is doubtful in a compound without N, O, F or Cl: in our tests Ce was trivalent in all 30 such compounds that had a gap and a measured structure, though most of their formulas ask for that. So the real crystal, if it exists, may have moments on Ce, and then a narrower gap or none, whatever the method's usual error."]}, "run_times": {"this_property": ["HSE06 single point with band energies (12 atoms, 81 k-points, bands at 7 k-points): 4.7 min on 16 vCPUs (Intel Xeon).", "r²SCAN single point with independent-particle optics (12 atoms, 108 k-points, 139 bands, k·p interpolation between the k-points): 2.2 min on 4 vCPUs (Intel Xeon).", "r²SCAN single point with independent-particle optics (12 atoms, 108 k-points, 1 k-point for the optics, 40 empty bands): 78 s on 4 vCPUs (Intel Xeon).", "Together these used 88 vCPU-minutes."]}}